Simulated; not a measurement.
{"formula": "Ba5SrSb4", "space_group": "C2/m", "property": "orbital make-up of the electronic states", "method": {"name": "r²SCAN+rVV10, with Löwdin's projections of the states", "program": "our DFT code", "known_error": "In our tests on 61 crystals, our DFT code and VASP agreed within 0.05 eV on a centre and 1 point on a share nine times in ten, but another choice of orbitals often changes a share by 10 to 60% of itself, and typically moves a centre by 0.1 eV, or by 0.3 for an early metal's d and 0.7 for a metal's p."}, "notes": ["Our DFT code projects the states on free atoms' orbitals, made orthogonal by Löwdin's method, and our own script averages over energy, so counts and shares are approximate.", "A shell's centre is the mean energy of the middle 80% of its filled states, over all its element's atoms, and its marks are the means around their 10% and 90% points. Its count includes its share of the bonds, so a formally empty shell has one too.", "Energies are from the Fermi level, and states are counted down to −17 eV. A shell may have gaps between its marks, so its centre is a mean and needn't be a level. Weight in a distant band can pull a mark far out, and the centre too.", "Densities of states are of both spins, and are converged to about 5%, except beside narrow peaks and in dips. Those at the Fermi level are averaged over about 0.1 eV, so beside a steep edge they take in its tail.", "The rest of the states lies in shells that aren't named, such as most elements' outer s, or in no orbital, as between the atoms. Most metals' empty p shells aren't projected on, so their neighbours' counts and shares take in part of that weight.", "The empty d shells of Ba and Sr are projected on for the shares, and not for the counts.", "The d shells of Ba and Sr are wide enough to take in part of the neighbours' states, so their weight at the Fermi level can be too high.", "These states are calculated without spin–orbit coupling, which would split Ba 5p and Sb 5p."], "caution": "The crystal's structure or ground state is in some doubt; see the notes after the results.", "structure": {"cell": {"a": 17.918, "b": 5.682, "c": 8.503, "beta": 89.8}, "sites": [["Ba", "2a", 0, 0, 0], ["Ba", "4i", 0.3417, 0, 0.9847], ["Ba", "4i", 0.3415, 0, 0.5191], ["Sr", "2c", 0, 0, 0.5], ["Sb", "4i", 0.1852, 0, 0.2495], ["Sb", "4i", 0.4843, 0, 0.2553]], "relaxed_in": "r²SCAN+rVV10", "starting_structure": "a calculated one from the Alexandria database"}, "values": {"filled_shells": {"Ba 5p": {"electrons_per_atom": 6.0, "centre_eV": -14.28, "lower_mark_eV": -14.6, "upper_mark_eV": -14.0}, "Sb 5s": {"electrons_per_atom": 1.8, "centre_eV": -8.53, "lower_mark_eV": -8.8, "upper_mark_eV": -8.3}, "Sb 5p": {"electrons_per_atom": 4.9, "centre_eV": -1.76, "lower_mark_eV": -2.6, "upper_mark_eV": -1.0}}, "states_at_the_fermi_level_per_eV_per_atom": 0.044, "mean_states_per_eV_per_atom_in_ranges_from_the_fermi_level": {"−1.5 to 0 eV": 0.56, "−0.3 to 0 eV": 0.072, "0 to 0.3 eV": 0.089, "0 to 1.5 eV": 0.62}, "shares_at_the_fermi_level_percent": {"Ba 5d": 52, "Sb 5p": 33, "Sr 4d": 7, "Sb 5s": 1, "the rest": 7}, "states_at_the_fermi_level_per_eV_per_atom_of_its_element": {"Ba 5d": 0.045, "Sr 4d": 0.032, "Sb 5s": 0.001, "Sb 5p": 0.036}}, "ground_state": {"method": "r²SCAN+rVV10", "program": "our DFT code", "energy_above_hull_meV_per_atom": 78, "magnetic_order": "none"}, "notes_on_the_results": {"notes": ["Within 1.5 eV of the Fermi level the density of states, per eV and atom and averaged over about 0.1 eV, is highest (1.59) at −1.30 eV. It stays above half of that from −2.63 to −0.98 eV, which reaches beyond those 1.5 eV. Within 1.5 eV of the Fermi level it is lowest (0.035) at −0.05 eV.", "The remaining notes are on the crystal's structure and ground state.", "The ground state's bands, in r²SCAN+rVV10, touch or overlap only slightly, and that functional can close a real gap."]}, "run_times": {"this_property": ["Our DFT code, r²SCAN+rVV10 single point with density of states, 2 runs (10 atoms, 196 k-points, 1,152-point k-mesh for the density of states): 91 to 95 s each on 16 vCPUs (AMD EPYC).", "Of these, the runs added for the analysis of the shells (methods run: r²SCAN+rVV10) used 24 vCPU-minutes.", "Of these, the runs added for the analysis of the Fermi level (methods run: r²SCAN+rVV10) used 25 vCPU-minutes.", "A calculation may also rest on runs that weren't added for it."]}}